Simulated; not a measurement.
{"formula": "K2CaSnS4", "space_group": "I-42m", "property": "relaxed structure and formation energy", "method": {"name": "r²SCAN+rVV10", "program": "dft"}, "notes": ["The values with spin–orbit coupling rest on a further run, with no atom moved. All the others leave it out.", "The hull is built from a list of measured and predicted phases of these elements, in the same method. Most of those were relaxed by a learned potential and then loosely by DFT, which in a few left the potential's cell as it was.", "The formation energy is relative to bcc K, fcc Ca, grey Sn and orthorhombic S₈.", "Our list of phases has no other structure of this formula, so none was compared.", "The gap in r²SCAN+rVV10 is typically 20 to 30% too narrow, by our tests."], "structure": {"cell": {"a": 7.658, "c": 6.98}, "sites": [["K", "4c", 0, 0.5, 0], ["Ca", "2a", 0, 0, 0], ["Sn", "2b", 0, 0, 0.5], ["S", "8i", 0.1759, 0.1759, 0.2869]], "relaxed_in": "r²SCAN+rVV10", "before_relaxation": {"source": "a guess, made by putting other elements into a structure that a learned potential had relaxed, and scaling its cell", "space_group": "I-42m", "cell": {"a": 7.619, "c": 7.431}, "sites": [["K", "4c", 0, 0.5, 0], ["Ca", "2a", 0, 0, 0], ["Sn", "2b", 0, 0, 0.5], ["S", "8i", 0.1796, 0.1796, 0.3152]]}}, "values": {"formation_energy_eV_per_atom": -1.407, "energy_above_hull_meV_per_atom": 40, "cohesive_energy_eV_per_atom": 3.89, "band_gap_eV": 2.95, "gap_is_direct": false, "least_direct_gap_eV": 3.02, "density_g_per_cm3": 2.96, "volume_Å3_per_atom": 25.59, "magnetic_order": "none", "formation_energy_with_spin_orbit_eV_per_atom": -1.406, "band_gap_with_spin_orbit_eV": 2.95, "least_direct_gap_with_spin_orbit_eV": 2.99, "dimensions_of_bonding": 3, "is_polar": false, "nearest_neighbours_Å": {"Sn–S": 2.42, "Ca–S": 2.76, "K–S": 3.19}, "neighbours": {"K": "8 S (4 at 3.19 and 4 at 3.46 Å)", "Ca": "4 S at 2.76 Å [CaS₄, with angles of 87 and 122°]", "Sn": "4 S at 2.42 Å [SnS₄ tetrahedron, angles 104 to 112°]", "S": "1 Sn at 2.42 Å, 1 Ca at 2.76 Å and 4 K (2 at 3.19 and 2 at 3.46 Å)"}, "shortest_distances_of_other_pairs_Å": {"K–K": 3.49, "Ca–Sn": 3.49, "K–Ca": 3.83, "K–Sn": 3.83}, "lowest_mixture_of_other_formulas": [{"formula": "K2SnS3", "space_group": "P-1", "share_of_atoms": 0.75, "formation_energy_eV_per_atom": -1.102, "structure_is_from": "the Materials Project"}, {"formula": "CaS", "space_group": "Fm-3m", "share_of_atoms": 0.25, "formation_energy_eV_per_atom": -2.485, "structure_is_from": "the Materials Project"}], "energy_above_that_mixture_meV_per_atom": 40}, "notes_on_the_results": {"notes": ["DFT reaches this structure both by itself and after a learned potential has taken the relaxation's first steps. No distortion of lower symmetry was looked for, except any that an order of spins or orbitals brings, so the crystal may be unstable against one.", "Through its 4 S, Ca shares edges with 2 Sn. Through its 4 S, Sn shares edges with 2 Ca. That count leaves out K.", "No moments survive from a start with parallel spins.", "The band gap is indirect, from the zone-boundary point k = (1, 0, 0) to Γ. The least direct gap lies at Γ. Here k is in the reciprocal axes of the conventional cell."], "on_the_method": {"known_error": "On compounds with a large volume per atom in our tests, it missed measured formation enthalpies by 0.06 eV per atom and volumes by 1.7% on average. Its competing phases and elements may have used any of our builds. Put on one zero, their energies agreed within 0.13 meV per atom in nine of ten, but about one magnetic run in fifty ended in another state."}}, "run_times": {"relaxation_and_ground_state": ["The learned potential PET-MAD, first guess at the structure, which DFT may not use (8 atoms): 13 s on 4 vCPUs (AMD EPYC).", "r²SCAN+rVV10 single point, 4 runs (8 atoms): from 7 s to 12 s (both of those: 45 k-points, spin-polarised) on 4 vCPUs, summing to 35 s.", "r²SCAN+rVV10 relaxation, 3 runs (8 atoms): from 7 s (3×3×3 k-mesh, 5 steps) to 9 s (3×3×3 k-mesh, 2 steps) on 4 vCPUs, summing to 24 s.", "r²SCAN+rVV10 single point with band energies, 2 runs (8 atoms, 45 k-points): 8 s (bands at 6 k-points) and 9 s (bands at 36 k-points) on 4 vCPUs.", "r²SCAN+rVV10+SOC single point with band energies (8 atoms, 3×3×3 k-mesh, bands at 9 k-points): 16 s on 4 vCPUs (Intel Xeon).", "Together these used 7.0 vCPU-minutes."]}}